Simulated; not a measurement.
{"formula": "Ca4AsNSe", "space_group": "I4mm", "property": "Pockels effect", "method": {"name": "r²SCAN perturbation theory for χ⁽²⁾, the Raman tensors, the Born charges and the vibrations at Γ, in a clamped cell at 0 K and at low optical frequency", "program": "The DFT code, with our own scripts for combining those by Veithen, Gonze and Ghosez's formula", "known_error": "In our tests on three crystals whose gaps in r²SCAN are under 1.5 eV, CdSe's r was 0.9 times the measured one, GaAs's 1.4 times, and CuCl's had the wrong sign."}, "notes": ["r is in Voigt's notation, with x, y and z along a, b and c. Symmetry gives the entries that aren't listed, and all change sign in the inverted crystal.", "Each largest value is over all polarisations of the light and directions of the field. The field's sense, which isn't given, is the one that makes r positive, and its parts' signs follow that.", "A field E changes the refractive index n by −n³rE/2.", "The remaining notes are on the crystal's structure and ground state.", "The gap in r²SCAN is typically 20 to 30% too narrow, by our tests."], "structure": {"cell": {"a": 4.637, "c": 15.121}, "sites": [["Ca", "2a", 0, 0, 0], ["Ca", "2a", 0, 0, 0.3279], ["Ca", "4b", 0, 0.5, 0.1597], ["As", "2a", 0, 0, 0.5237], ["N", "2a", 0, 0, 0.1725], ["Se", "2a", 0, 0, 0.8047]], "relaxed_in": "r²SCAN", "starting_structure": "a calculated one from the Alexandria database"}, "values": {"largest_r_pm_per_V": 2.61, "largest_n3r_pm_per_V": 42.5, "largest_n3r_over_the_permittivity_along_the_field_pm_per_V": 2.77, "of_the_largest_r": {"light_polarised": "at θ = 44° from z, at any φ", "field": "at θ = 21° from z and at the light's φ", "electrons_part_pm_per_V": -0.22, "ions_part_pm_per_V": 2.83, "clamped_permittivity_along_the_field": 16.5, "vibrations_that_give_most": [{"frequency_cm-1": 371, "part_pm_per_V": 1.19, "kinetic_energy": "81% on N and 18% on Ca"}, {"frequency_cm-1": 150, "part_pm_per_V": 0.78, "kinetic_energy": "75% on Se and 16% on Ca"}, {"frequency_cm-1": 175, "part_pm_per_V": 0.69, "kinetic_energy": "62% on As and 38% on Ca"}]}, "of_the_largest_n3r": {"light_polarised": "at θ = 56° from z, at any φ", "field": "at θ = 20° from z and at the light's φ", "refractive_index": 2.545, "r_pm_per_V": 2.58, "electrons_part_pm_per_V": -0.28, "ions_part_pm_per_V": 2.86, "vibrations_that_give_most": [{"frequency_cm-1": 371, "part_pm_per_V": 1.14, "kinetic_energy": "81% on N and 18% on Ca"}, {"frequency_cm-1": 150, "part_pm_per_V": 0.87, "kinetic_energy": "75% on Se and 16% on Ca"}]}, "of_the_largest_n3r_over_the_permittivity": {"light_polarised": "at θ = 90° from z, at any φ", "field": "along c", "refractive_index": 2.575, "r_pm_per_V": 2.42, "electrons_part_pm_per_V": -0.3, "ions_part_pm_per_V": 2.72, "clamped_permittivity_along_the_field": 14.9, "vibrations_that_give_most": [{"frequency_cm-1": 371, "part_pm_per_V": 1.12, "kinetic_energy": "81% on N and 18% on Ca"}, {"frequency_cm-1": 150, "part_pm_per_V": 1.05, "kinetic_energy": "75% on Se and 16% on Ca"}]}, "r_pm_per_V": {"r33": -2.45, "r13": -2.42, "r51": -0.95}, "electrons_parts_pm_per_V": {"r33": -0.05, "r13": 0.3, "r51": 0.32}, "ions_parts_pm_per_V": {"r33": -2.39, "r13": -2.72, "r51": -1.26}, "refractive_indices_for_light_polarised": {"across c": 2.575, "along c": 2.481}}, "ground_state": {"method": "r²SCAN", "program": "dft", "energy_above_hull_meV_per_atom": 34, "magnetic_order": "none"}, "notes_on_the_results": {"notes": ["The electrons' response keeps r²SCAN's own gap, which is about 1.3 eV on its k-mesh, though a mesh can miss the band edges. The cell is clamped, as above its acoustic resonances, so the part that a piezoelectric strain adds is left out."]}, "run_times": {"this_property": ["r²SCAN DFPT Raman tensors and χ⁽²⁾ with their ground state (7 atoms, 5×5×5 k-mesh, 8×8×8 k-mesh for the density and further k-points of its own for the field's response): 1.7 min on 16 vCPUs (Intel Xeon).", "r²SCAN DFPT Γ-point phonons, permittivity and Born charges with their ground state (7 atoms, 100 k-points, further k-points of its own for the field's response): 53 s on 16 vCPUs (Intel Xeon).", "Together these used 42 vCPU-minutes."]}}